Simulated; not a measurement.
{"formula": "Ba2Nb2O7", "space_group": "Cmc2_1", "property": "point defect", "of": {"defect": "La on Ba's site", "site": ["Ba", "4a", 0, 0.2008, 0.4276]}, "method": {"name": "r²SCAN supercell at one k-point, searched from several starting structures in PBEsol, relaxed in VASP, given its energies by single points in our DFT code, corrected for its size, and set against HSE06's band edges", "program": "VASP 6.6.1 for the supercells' structures, with our DFT code for their energies, our DFT code for the band edges and the permittivity, and pydefect 0.10.1 for the correction", "known_error": "Twenty donors' levels were 0.15 eV from measured ones on average, but the seven deeper than 0.1 eV were 0.4 off and the worst 1.4; formation energies were 0.5 eV off for Schottky and Frenkel pairs, nearly all in halides, and a like calculation of neutral oxygen vacancies was 0.8 eV off. All those tests but the oxygen vacancies' had VASP's energies for the supercells, and not our DFT code's. The cells weren't relaxed again in our DFT code, which would usually change the energies only slightly."}, "notes": ["Charges from +1 to −1 were calculated, in a supercell of 88 atoms whose images lie 10.0 Å apart. There, at one mean-value k-point, away from Γ, VASP relaxed eleven defect structures with PBEsol, and then, with r²SCAN, the best at each charge that the defect held. A relaxation stops, often at its first step in the second functional, once it is predicted to gain under 4 meV more in the first or 8 meV in the second, and that gain is counted. One that runs out of steps may have up to 50 meV left. The size correction (after Kumagai and Oba) uses a static permittivity of 25 to 195 by axis. Of two sites it is on the one that is lowest at a charge of +1, by 0.45 eV in PBEsol. Its other charges were started only there, and on another site its levels may differ.", "Only the nearest neighbours are listed, so longer bonds may be left out. In such a compound of Nb, HSE06's gap may be too wide as well as too narrow, and the levels' depths err with it. The edges' error also passes into the formation energies of charged states, and of those with a shallow or localised carrier.", "The remaining notes are on the crystal's structure and ground state.", "In a wide-gap oxide of Ti, V, Nb, Ta, Mo or W, the gap in r²SCAN is typically 0 to 15% below the measured edge of absorption, by our tests."], "caution": "Some of these results are doubtful; see the notes after them.", "values": {"host_band_gap_eV": 4.26, "stable_charges": [1, 0], "further_charges_may_be_stable": true, "transition_levels": [{"charges": "+1/0", "above_valence_band_eV": null, "below_conduction_band_eV": null}], "formation_energy_with_fermi_level_at_valence_band_top_eV": {"+1": -3.65, "0": null}, "formation_energy_with_fermi_level_in_mid_gap_eV": -1.52, "growth_for_these_energies": {"favours_the_defect": "most", "chemical_potentials_from_elements_at_0_K_eV": {"La": -4.28, "Ba": -3.16}, "in_equilibrium_with": ["the phases into which the crystal would decompose, in its place", "solid BaNb₂O₆ from the Materials Project", "solid Ba₅Nb₄O₁₅ from the Materials Project", "solid Ba₉Nb₁₀O₃₀ from the Materials Project", "solid LaNbO₄ from the Materials Project"]}, "unpaired_electrons": {"+1": 0, "0": 1}}, "structure": {"cell": {"a": 4.018, "b": 27.277, "c": 6.019}, "sites": [["Ba", "4a", 0, 0.0514, 0], ["Ba", "4a", 0, 0.2008, 0.4276], ["Nb", "4a", 0, 0.3364, 0.451], ["Nb", "4a", 0, 0.4389, 0.9934], ["O", "4a", 0, 0.0531, 0.5242], ["O", "4a", 0, 0.1527, 0.9833], ["O", "4a", 0, 0.2873, 0.6632], ["O", "4a", 0, 0.2968, 0.2116], ["O", "4a", 0, 0.3906, 0.7828], ["O", "4a", 0, 0.403, 0.2788], ["O", "4a", 0, 0.4941, 0.7899]], "relaxed_in": "r²SCAN", "starting_structure": "a guess, made by putting other elements into another crystal's structure, and relaxing or resizing it with learned potentials"}, "ground_state": {"method": "r²SCAN", "program": "our DFT code", "energy_above_hull_meV_per_atom": 10, "magnetic_order": "none"}, "notes_on_the_results": {"notes": ["Aligned by the mean electrostatic potential, HSE06's valence-band top lies 0.73 eV below r²SCAN's, and its conduction-band bottom 0.30 eV above r²SCAN's, whose gap is 3.23 eV with the supercell's settings. Unless it is said below, a deep level stays put while those edges move, so its depth changes by that edge's shift.", "The formation energies and levels are from single points in our DFT code with r²SCAN, at the same k-point, on the structures that VASP relaxed: the perfect cell's and the defect's at a charge of +1, and also as the trapped electron distorts it. The elements' energies are our DFT code's too, as the chemical potentials are. The structures, the spins, the orbitals that decide which states count and the relaxation that follows a capture are VASP's. So are r²SCAN's own gap and band edges above.", "It isn't known whether the defect can turn negative.", "At a charge of +1, it has 7 O at 2.37 to 2.94 Å, where Ba had 7 O at 2.58 to 2.98 Å, and lies 0.4 Å off the site. At a charge of 0 the defect has the localised electron. 48% of its orbital is on one Nb, with 25% in all on three more Nb nearby. The first Nb's 6 bonds to O, of 1.85 to 2.51 Å, change by between −0.03 and +0.10 Å.", "These energies put the crystal 10 meV per atom above its competing phases of other formulas, which is within the functional's error, so it is taken as level with them, which narrows the chemical potentials' range or fixes them.", "The following capture's numbers are only for information, and aren't settled, since the energy of one of its two charges isn't. At a charge of 0 the defect can capture a hole from the valence-band top, which frees 4.06 eV. The atoms then move, by 1.9 amu^½ Å in mass-weighted distance, and give 0.57 eV to phonons, so the emission peaks at 3.49 eV. Of that relaxation, 0.25 eV is the correction for the cell's size, mostly for the ions' polarisation beyond it. The motion and its forces are only those within the cell. By the forces that set off that motion, the phonons' mean energy is 77 meV, and so the Huang–Rhys factor is 7.4. That makes the band 0.49 eV wide at half its height in the cold, and 0.52 eV at 300 K. The two states' parabolas cross 5.3 eV up, which is the classical barrier to capture without light. Any error in HSE06's gap passes into these energies.", "Where La has a partly filled d or f shell, its levels are less sure, since r²SCAN misplaces such a shell. At a charge of −1 the extra electrons spread widely from each of the search's usual starting structures that settled in PBEsol, whose conduction band lies too low. A DX centre isn't ruled out.", "At a charge of 0 the electron is loosely trapped. In our tests such ones came out up to 1.1 eV deeper than in HSE06, so that charge's energy and levels aren't settled.", "These numbers aren't settled, and are only for information. With the Fermi level at the valence-band top, the formation energy came out at 0.42 eV at a charge of 0. A localised carrier's energy is from an orbital of the distorted cell without it, and moves with its band edge from r²SCAN to HSE06. Counted from the valence-band top, the runs put the level (+1/0) at 4.06 eV.", "O₂ is taken as no richer than at 1000 K and 1 bar, and all else is at 0 K. With the Fermi level less than 3.65 eV above the valence-band top its energy is below zero, so it would form until it had pushed the Fermi level back."]}, "run_times": {"this_property": ["Our DFT code, r²SCAN single point (22 atoms, 40 k-points): 19 s on 4 vCPUs (AMD EPYC).", "Our DFT code, HSE06 single point (22 atoms, 36 k-points): 82 s on 16 vCPUs (AMD EPYC).", "Our DFT code, r²SCAN single point with band energies (22 atoms, 100 k-points, bands at 4 k-points): 35 s on 4 vCPUs (AMD EPYC).", "Our DFT code, r²SCAN DFPT Γ-point phonons, permittivity and Born charges with their ground state (22 atoms, 40 k-points, further k-points of its own for the field's response): 1.8 min on 16 vCPUs (AMD EPYC).", "Our DFT code, r²SCAN DFPT Γ-point phonons with their ground state (22 atoms, 120 k-points): 3.3 min on 16 vCPUs (AMD EPYC).", "pydefect, finite-size charge corrections, 17 runs: 3 to 6 s each on 4 vCPUs (AMD EPYC), summing to 66 s.", "Our DFT code, r²SCAN single point, 3 runs (88 atoms, 1 k-point): from 23 s to 71 s (charged cell) on 4 vCPUs (Intel Xeon), summing to 2.0 min.", "Our DFT code, r²SCAN single point with band energies (22 atoms, 100 k-points, bands at 14 k-points): 78 s on 4 vCPUs (Intel Xeon).", "Its runs, timed or not, include those on the perfect crystal, and any on an element, but not those behind its hull of competing phases."]}}